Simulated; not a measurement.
{"formula": "V5Mn6Ga", "space_group": "Immm", "property": "relaxed structure and formation energy", "method": {"name": "r²SCAN", "program": "dft", "known_error": "On magnetic metals in our tests, it missed measured formation enthalpies by 0.08 eV per atom and volumes by 2% on average. Its competing phases and elements may have used any of our builds. Put on one zero, their energies agreed within 0.13 meV per atom in nine of ten, but about one magnetic run in fifty ended in another state."}, "notes": ["A learned potential took the relaxation's first steps, and DFT finished it. No distortion of lower symmetry was looked for, except any that an order of spins or orbitals brings, so the crystal may be unstable against one.", "The hull is built from a list of measured and predicted phases of these elements, in the same method. Most of those were relaxed by a learned potential and then loosely by DFT, which in a few left the potential's cell as it was.", "In our tests the cohesive energies of 22 transition metals missed by 0.4 eV per atom on average, and a compound carries its elements' errors in proportion.", "The states at the Fermi level are averaged over about 0.1 eV.", "A label such as V1 counts that element's sites, in the structure's order.", "The formation energy is relative to bcc V, antiferromagnetic δ-Mn (lower in r²SCAN than its usual form) and α-Ga.", "Our list of phases has no other structure of this formula, so none was compared.", "r²SCAN can give a metal moments that are too large, or that the real one lacks, and can choose the wrong order.", "r²SCAN's large moments on V made several metals' volumes over 5% too large in our tests."], "structure": {"cell": {"a": 4.23, "b": 5.973, "c": 12.694}, "sites": [["V", "2a", 0, 0, 0], ["V", "4i", 0, 0, 0.3386], ["V", "4j", 0.5, 0, 0.1681], ["Mn", "4h", 0, 0.2577, 0.5], ["Mn", "8l", 0, 0.2473, 0.1683], ["Ga", "2d", 0.5, 0, 0.5]], "relaxed_in": "r²SCAN", "before_relaxation": {"source": "a calculated one from the Alexandria database", "space_group": "Immm", "cell": {"a": 4.073, "b": 5.784, "c": 12.238}, "sites": [["V", "2a", 0, 0, 0], ["V", "4i", 0, 0, 0.3386], ["V", "4j", 0.5, 0, 0.1687], ["Mn", "4h", 0, 0.2615, 0.5], ["Mn", "8l", 0, 0.2456, 0.1699], ["Ga", "2d", 0.5, 0, 0.5]]}}, "values": {"formation_energy_eV_per_atom": -0.256, "energy_above_hull_meV_per_atom": 0, "cohesive_energy_eV_per_atom": 4.05, "band_gap_eV": 0.0, "states_at_fermi_level_per_eV_per_atom": 0.48, "unenhanced_sommerfeld_coefficient_mJ_per_K2_per_mol_of_atoms": 1.14, "density_g_per_cm3": 6.77, "volume_Å3_per_atom": 13.36, "magnetic_order": "ferrimagnetic", "kind_of_order_is_decided_in_this_method": true, "net_moment_μB_per_formula_unit": 4.4, "dimensions_of_bonding": 3, "is_polar": false, "nearest_neighbours_Å": {"V–Mn": 2.56, "Mn–Ga": 2.62}, "neighbours": {"V1": "8 Mn (4 at 2.56 and 4 at 2.60 Å), 2 Ga at 2.99 Å and 4 V at 3.00 Å", "V2": "8 Mn (2 at 2.56, 4 at 2.60 and 2 at 2.62 Å), 2 Ga at 2.94 Å and 4 V (2 at 2.99 and 2 at 3.03 Å)", "V3": "8 Mn (2 at 2.57 and 6 at 2.58 Å) and 6 V (2 at 2.99, 2 at 3.00 and 2 at 3.03 Å)", "Mn1": "6 V (4 at 2.56 and 2 at 2.58 Å), 2 Ga at 2.62 Å and 6 Mn (1 at 2.89, 4 at 3.01 and 1 at 3.08 Å)", "Mn2": "7 V at 2.57 to 2.62 Å, 1 Ga at 2.62 Å and 6 Mn at 2.95 to 3.02 Å", "Ga": "8 Mn at 2.62 Å and 6 V (4 at 2.94 and 2 at 2.99 Å)"}, "lowest_mixture_of_other_formulas": [{"formula": "VMn", "space_group": "Pm-3m", "share_of_atoms": 0.667, "formation_energy_eV_per_atom": -0.224, "structure_is_from": "the Materials Project"}, {"formula": "Mn2VGa", "space_group": "Fm-3m", "share_of_atoms": 0.333, "formation_energy_eV_per_atom": -0.311, "structure_is_from": "the Materials Project"}], "energy_above_that_mixture_meV_per_atom": -3}, "run_times": {"relaxation_and_ground_state": ["The learned potential PET-OMat, first guess at the structure, which DFT may not use (12 atoms): 7 s on 4 vCPUs (Intel Xeon).", "r²SCAN single point (12 atoms, 64 k-points, spin-polarised): 35 s on 4 vCPUs (AMD EPYC).", "r²SCAN relaxation, 2 runs (12 atoms, 243 k-points): 40 s (7 steps) and 72 s (spin-polarised, 6 steps) on 4 vCPUs (Intel Xeon 6975P-C).", "r²SCAN single point, 39 runs (12 atoms, 192 k-points, light settings): from 11 s to 74 s (spin-polarised) on 4 vCPUs, summing to 28 min.", "r²SCAN single point, 47 runs (spin-polarised): from 12 s to 63 s (both of those: 12 atoms, 192 k-points, light settings) on 16 vCPUs, summing to 24 min.", "r²SCAN single point (12 atoms, 540 k-points, spin-polarised): 73 s on 4 vCPUs (Intel Xeon Platinum 8488C).", "r²SCAN relaxation (24 atoms, 150 k-points, spin-polarised, 8 steps): 78 s on 16 vCPUs (Intel Xeon).", "r²SCAN single point with band energies (12 atoms, 540 k-points, bands at 235 k-points, spin-polarised): 22 s on 16 vCPUs (AMD EPYC).", "Together these used 9.0 vCPU-hours."]}}